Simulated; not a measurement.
{"formula": "Mg2Al3CrS8", "space_group": "R-3m", "property": "Bader charges", "method": {"name": "r²SCAN, with Bader's analysis of the density", "program": "our DFT code", "known_error": "In our tests on over 100 crystals, our DFT code's and VASP's mean charges of an element differed by 0.01 e in the median, and by about 0.3 e at most, in perchlorates, where our DFT code's match a calculation with all the electrons."}, "notes": ["Sites are numbered by element in the order of the structure's list, and are given only where an element's atoms differ by 0.05 e or more.", "A Bader charge is not an oxidation state: in a salt it's usually smaller, and in an alloy it also counts how the atoms share the space.", "Our own script averages the atoms' charges, and gives any maximum of the density on a bond between two like atoms of a non-metal or metalloid to those atoms.", "The remaining notes are on the crystal's structure and ground state.", "r²SCAN can choose the wrong magnetic order, or give one to a crystal that really has none."], "caution": "The crystal's structure or ground state is in some doubt; see the notes after the results.", "structure": {"cell": {"a": 7.184, "c": 17.699}, "sites": [["Mg", "6c", 0, 0, 0.3742], ["Al", "9d", 0.5, 0, 0.5], ["Cr", "3a", 0, 0, 0], ["S", "6c", 0, 0, 0.238], ["S", "18h", 0.1507, 0.8493, 0.0876]], "relaxed_in": "r²SCAN", "starting_structure": "a calculated one from the Materials Project"}, "values": {"mean_charges_e": {"Mg": 1.68, "Al": 2.37, "Cr": 1.44, "S": -1.49}, "charges_of_unlike_sites_e": {"S1": -1.6, "S2": -1.45}, "mean_basin_volumes_Å3": {"Mg": 6.3, "Al": 4.7, "Cr": 9.9, "S": 28.4}}, "ground_state": {"method": "r²SCAN", "program": "our DFT code", "energy_above_hull_meV_per_atom": 12, "magnetic_order": "antiferromagnetic"}, "notes_on_the_results": {"notes": ["The remaining notes are on the crystal's structure and ground state.", "Without a U, the gap in r²SCAN of a compound with moments on an open d shell can be several times too narrow."]}, "run_times": {"this_property": ["Our DFT code, r²SCAN single point with Bader charges (28 atoms, 98 k-points, spin-polarised): 24 s on 16 vCPUs (AMD EPYC)."]}}